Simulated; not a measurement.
{"formula": "SrIn2O4", "space_group": "Pnma", "property": "electronic permittivity and Born charges", "method": {"name": "HSE06 perturbation theory, with the ions held, on the structure from r²SCAN", "program": "dft", "known_error": "In our tests of HSE06 on 19 crystals without moments, the electronic permittivity was typically 2% from the measured one, and at worst 35% too low."}, "notes": ["The indices and the reflectance, at normal incidence, hold well below the gap and above the vibrations, and the polarisability is by Clausius and Mossotti's relation. A single permittivity is a mean over directions, and the single index and the reflectance follow from the mean electronic permittivity. The principal indices are listed lowest first, and the birefringence is their spread.", "Tensors have x along a and y in the plane of a and b, and a Born tensor is that of the atom at its site's listed position, with a row for each direction of the field. An element's sites are numbered in the structure's order.", "The structure's stability wasn't tested in HSE06.", "The remaining notes are on the crystal's structure and ground state.", "The gap in r²SCAN is typically 20 to 30% too narrow, by our tests."], "structure": {"cell": {"a": 9.85, "b": 3.276, "c": 11.531}, "sites": [["Sr", "4c", 0.2442, 0.25, 0.1526], ["In", "4c", 0.0695, 0.25, 0.3887], ["In", "4c", 0.0812, 0.25, 0.8939], ["O", "4c", 0.0805, 0.25, 0.5745], ["O", "4c", 0.2933, 0.25, 0.8334], ["O", "4c", 0.3792, 0.25, 0.5211], ["O", "4c", 0.4774, 0.25, 0.2828]], "relaxed_in": "r²SCAN", "starting_structure": "a measured one from the Crystallography Open Database"}, "values": {"electronic_permittivity": 3.99, "refractive_index": 2.0, "principal_refractive_indices": [1.977, 1.99, 2.025], "birefringence": 0.049, "reflectance_below_the_gap": 0.111, "electronic_polarisability_Å3_per_formula_unit": 11.1, "electronic_permittivity_tensor": [[3.91, 0, 0], [0, 4.1, 0], [0, 0, 3.96]], "born_charges_e": [{"site": "Sr", "mean": 2.52, "tensor": [[2.66, 0, -0.01], [0, 2.41, 0], [0.07, 0, 2.48]]}, {"site": "In1", "mean": 3.33, "tensor": [[3.07, 0, -0.1], [0, 3.5, 0], [-0.03, 0, 3.4]]}, {"site": "In2", "mean": 3.29, "tensor": [[3.18, 0, -0.26], [0, 3.54, 0], [-0.15, 0, 3.15]]}, {"site": "O1", "mean": -2.24, "tensor": [[-2.17, 0, -0.1], [0, -2.4, 0], [0, 0, -2.15]]}, {"site": "O2", "mean": -2.34, "tensor": [[-2.61, 0, -0.11], [0, -2.44, 0], [-0.05, 0, -1.96]]}, {"site": "O3", "mean": -2.28, "tensor": [[-2.09, 0, 0.06], [0, -2.44, 0], [0.04, 0, -2.3]]}, {"site": "O4", "mean": -2.28, "tensor": [[-2.04, 0, 0.29], [0, -2.17, 0], [0.31, 0, -2.63]]}]}, "ground_state": {"method": "r²SCAN", "program": "dft", "energy_above_hull_meV_per_atom": 0, "magnetic_order": "none"}, "notes_on_the_results": {"notes": ["The field's k-mesh was a little too coarse. So the response is corrected by two thirds of the change that r²SCAN shows from that mesh to a converged one, since HSE06's electronic permittivity changed by about that share in our tests. Uncorrected, its mean is 3.96."]}, "run_times": {"this_property": ["HSE06 single point (28 atoms, 12 k-points): 46 s on 16 vCPUs (AMD EPYC).", "HSE06 DFPT permittivity and Born charges with their ground state (28 atoms, 12 k-points): 38 min on 16 vCPUs (Intel Xeon).", "r²SCAN DFPT permittivity and Born charges with their ground state, 2 runs (28 atoms): 2.5 min (12 k-points) and 3.0 min (48 k-points, 160-point k-mesh for the field's response in a reduced basis) on 16 vCPUs (AMD EPYC).", "Together these used 12 vCPU-hours."]}}